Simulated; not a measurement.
{"formula": "Na5TaO5", "space_group": "C2/c", "property": "relaxed structure and formation energy", "method": {"name": "r²SCAN", "program": "our DFT code", "known_error": "On oxides and halides in our tests, it missed measured formation enthalpies by 0.07 eV per atom and volumes by 1% on average. Its competing phases and elements may have used one too. Put on one zero, their energies agreed within 0.13 meV per atom in nine of ten, but about one magnetic run in fifty ended in another state."}, "notes": ["A learned potential took the relaxation's first steps, and DFT finished it. No distortion of lower symmetry was looked for, except any that an order of spins or orbitals brings, so the crystal may be unstable against one.", "The values with spin–orbit coupling rest on a further run, with no atom moved. All the others leave it out.", "The hull is built from a list of measured and predicted phases of these elements, in the same method. Most of those were relaxed by a learned potential and then loosely by DFT, which in a few left the potential's cell as it was.", "In our tests the cohesive energies of 22 transition metals missed by 0.4 eV per atom on average, and a compound carries its elements' errors in proportion.", "A label such as Na1 counts that element's sites, in the structure's order.", "The formation energy is relative to bcc Na, bcc Ta and O₂ molecules.", "In a wide-gap oxide of Ti, V, Nb, Ta, Mo or W, the gap in r²SCAN is typically 0 to 15% below the measured edge of absorption, by our tests."], "values": {"formation_energy_eV_per_atom": -2.204, "energy_above_hull_meV_per_atom": 0, "cohesive_energy_eV_per_atom": 4.71, "band_gap_eV": 3.08, "gap_is_direct": true, "least_direct_gap_eV": 3.08, "density_g_per_cm3": 4.09, "volume_Å3_per_atom": 13.88, "magnetic_order": "none", "formation_energy_with_spin_orbit_eV_per_atom": -2.203, "band_gap_with_spin_orbit_eV": 3.08, "least_direct_gap_with_spin_orbit_eV": 3.08, "dimensions_of_bonding": 3, "is_polar": false, "nearest_neighbours_Å": {"Ta–O": 1.89, "Na–O": 2.27}, "neighbours": {"Na1": "5 O (2 at 2.28, 2 at 2.30 and 1 at 2.41 Å)", "Na2": "4 O at 2.27 to 2.41 Å [NaO₄, with angles of 73 to 149°]", "Na3": "5 O at 2.32 to 2.44 Å [distorted NaO₅ square pyramid]", "Ta": "5 O (1 at 1.89, 2 at 1.92 and 2 at 2.01 Å) [TaO₅ trigonal bipyramid]", "O1 and O3": "1 Ta at 1.89 to 2.01 Å and 5 Na at 2.27 to 2.44 Å", "O2": "1 Ta at 1.92 Å and 4 Na at 2.29 to 2.42 Å"}, "shortest_distances_of_other_pairs_Å": {"Na–Na": 2.83, "Na–Ta": 3.22}, "lowest_mixture_of_other_formulas": [{"formula": "Na3TaO4", "space_group": "C2/m", "share_of_atoms": 0.727, "formation_energy_eV_per_atom": -2.521, "structure_is_by_analogy": true}, {"formula": "Na2O", "space_group": "Fm-3m", "share_of_atoms": 0.273, "formation_energy_eV_per_atom": -1.356, "structure_is_from": "the Materials Project"}], "energy_above_that_mixture_meV_per_atom": -1}, "structure": {"cell": {"a": 6.264, "b": 10.199, "c": 9.984, "beta": 106.72}, "sites": [["Na", "4e", 0, 0.1699, 0.25], ["Na", "8f", 0.166, 0.3413, 0.0786], ["Na", "8f", 0.1705, 0.1147, 0.5492], ["Ta", "4e", 0, 0.5922, 0.25], ["O", "4e", 0, 0.4067, 0.25], ["O", "8f", 0.1318, 0.3286, 0.6182], ["O", "8f", 0.2033, 0.1068, 0.1047]], "relaxed_in": "r²SCAN", "before_relaxation": {"source": "a calculated one from the Materials Project", "space_group": "C2/c", "cell": {"a": 6.258, "b": 10.168, "c": 9.976, "beta": 106.71}, "sites": [["Na", "4e", 0, 0.17, 0.25], ["Na", "8f", 0.1651, 0.3412, 0.0782], ["Na", "8f", 0.1708, 0.1152, 0.5491], ["Ta", "4e", 0, 0.5919, 0.25], ["O", "4e", 0, 0.4054, 0.25], ["O", "8f", 0.1327, 0.3292, 0.6175], ["O", "8f", 0.2027, 0.1069, 0.1043]]}}, "notes_on_the_results": {"notes": ["Through its 5 O, Na1 shares edges with 6 Na and 2 Ta, and corners with 6 Na (Na–O–Na 114 to 158°) and 1 Ta. Through its 4 O, Na2 shares edges with 4 Na and 1 Ta, and corners with 7 Na (Na–O–Na 89 to 160°) and 2 Ta. Through its 5 O, Na3 shares edges with 6 Na and 1 Ta, and corners with 6 Na (Na–O–Na 89 to 170°) and 3 Ta. Through its 5 O, Ta shares edges with 6 Na, and corners with 11 Na.", "An estimate puts this formula's other structure higher. It rests on a stored DFT result in ABINIT's r²SCAN, shifted by a fit to the scale of our DFT code's r²SCAN. Only the shift depends on a structure that a learned potential relaxed. The nearest is in space group C2/m, and is estimated to lie about 30 meV per atom higher.", "The relaxed crystal is itself among the listed phases, one from the Materials Project, and the Materials Project or the COD lists a sample in its space group.", "No moments survive from a start with parallel spins.", "The band gap is direct, at Γ."]}, "run_times": {"relaxation_and_ground_state": ["Our DFT code, r²SCAN single point, 2 runs (22 atoms): 11 s (45 k-points, spin-polarised) and 12 s (135 k-points) on 16 vCPUs (AMD EPYC).", "Our DFT code, r²SCAN single point (22 atoms, 24 k-points): 11 s on 4 vCPUs (AMD EPYC).", "Our DFT code, r²SCAN relaxation (22 atoms, 45 k-points, 6 steps): 12 s on 16 vCPUs (AMD EPYC).", "Our DFT code, r²SCAN single point with band energies (22 atoms, 45 k-points, bands at 85 k-points): 10 s on 16 vCPUs (AMD EPYC).", "Our DFT code, r²SCAN single point with band energies (22 atoms, 45 k-points, bands at 5 k-points): 15 s on 4 vCPUs (AMD EPYC).", "Our DFT code, r²SCAN+SOC single point with band energies (22 atoms, 24 k-points, bands at 12 k-points): 13 s on 16 vCPUs (AMD EPYC).", "Together these used 17 vCPU-minutes."]}}